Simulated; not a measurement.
{"formula": "In3Ga8", "space_group": "Immm", "property": "plasma frequency and Fermi velocity", "method": {"name": "r²SCAN", "program": "The DFT code and BoltzTraP2 26.3.1", "known_error": "In our tests on 28 metals, its plasma frequencies missed the measured ones by 13% in the median and were mostly too high, most of all in the magnets Fe and FeSn, at 1.7 and 2.6 times the measured."}, "notes": ["BoltzTraP2 interpolated the bands from 8385 irreducible k-points. The sums over the Fermi surface are at 300 K, without spin–orbit coupling. The plasma frequency is Drude's, unscreened. All electrons are taken to have one mean free path λ, which isn't calculated. Correlations that make electrons heavier are left out."], "values": {"plasma_frequency_eV": 6.71, "rms_fermi_velocity_1e5_m_per_s": 10.1, "resistivity_times_mean_free_path_1e-16_ohm_m2": 11.5, "lowest_plasma_frequency_eV": 5.51, "highest_plasma_frequency_eV": 7.28, "resistivity_times_mean_free_path_along_best_axis_1e-16_ohm_m2": 10.0, "resistivity_times_mean_free_path_along_worst_axis_1e-16_ohm_m2": 16.4}, "structure": {"cell": {"a": 4.21, "b": 4.198, "c": 26.617}, "sites": [["In", "2a", 0, 0, 0], ["In", "4j", 0.5, 0, 0.3633], ["Ga", "4i", 0, 0, 0.2503], ["Ga", "4i", 0, 0, 0.4536], ["Ga", "4j", 0.5, 0, 0.0966], ["Ga", "4j", 0.5, 0, 0.19]], "relaxed_in": "r²SCAN", "starting_structure": "a calculated one from the Alexandria database"}, "ground_state": {"method": "r²SCAN", "program": "dft", "energy_above_hull_meV_per_atom": 71, "magnetic_order": "none"}, "notes_on_the_results": {"notes": ["The plasma frequency is 7.28 eV along a, 7.19 along b and 5.51 along c, with a root mean square of 6.71. On their own k-mesh, these sums have 0.36 states per eV and atom at the Fermi level.", "The resistivity times λ is 10.0 × 10⁻¹⁶ Ω m² along b, 10.0 along a and 16.4 along c, with a harmonic mean of 11.5."]}, "run_times": {"this_property": ["r²SCAN single point with band energies, 15 runs (11 atoms, 200 k-points): from 11 s (bands at 75 k-points) to 71 s (bands at 2,097 k-points) on 16 vCPUs (AMD EPYC), summing to 8.6 min.", "BoltzTraP2, band interpolation and Boltzmann transport, 5 runs (11 atoms): from 8 s (8 bands, 75 irreducible k-points) to 64 s (9 bands, 3,027 irreducible k-points) on 4 vCPUs (AMD EPYC), summing to 2.0 min.", "BoltzTraP2, band interpolation and Boltzmann transport (11 atoms, 9 bands, 8,385 irreducible k-points): 4.5 min on 32 vCPUs (AMD EPYC).", "Together these used 4.8 vCPU-hours."]}}